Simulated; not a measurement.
{"formula": "Ba3In2Ge2", "space_group": "Immm", "property": "band gap", "method": {"name": "HSE06, without phonons or spin–orbit coupling", "program": "dft", "known_error": "In our tests HSE06 closed several narrow gaps, of up to 0.3 eV, and an optical one of 0.75 eV. A zero can also be false where the real crystal has a lower symmetry."}, "structure": {"cell": {"a": 4.515, "b": 5.177, "c": 20.756}, "sites": [["Ba", "2a", 0, 0, 0], ["Ba", "4j", 0.5, 0, 0.1854], ["In", "4i", 0, 0, 0.4324], ["Ge", "4j", 0.5, 0, 0.3574]], "relaxed_in": "r²SCAN", "starting_structure": "a calculated one from the Alexandria database"}, "values": {"band_gap_eV": 0.0, "band_gap_with_spin_orbit_eV": null}, "ground_state": {"method": "r²SCAN", "program": "dft", "energy_above_hull_meV_per_atom": 32, "band_gap_eV": 0.0, "magnetic_order": "none"}, "notes_on_the_results": {"notes": ["HSE06 with spin–orbit coupling wasn't run, since so plain a metal would have no gap with it either."]}, "run_times": {"this_property": ["HSE06 single point with band energies (7 atoms, 64 k-points, bands at 6 k-points): 19 s on 16 vCPUs (AMD EPYC)."]}}